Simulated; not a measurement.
{"formula": "MnO2", "space_group": "P4_2/mnm", "property": "Bader charges", "method": {"name": "r²SCAN+U (U = 1.7 eV on Mn), with Bader's analysis of the density", "program": "our DFT code", "known_error": "In our tests on over 100 crystals, our DFT code's and VASP's mean charges of an element differed by 0.01 e in the median, and by about 0.3 e at most, in perchlorates, where our DFT code's match a calculation with all the electrons."}, "notes": ["A Bader charge is not an oxidation state: in a salt it's usually smaller, and in an alloy it also counts how the atoms share the space.", "Our own script averages the atoms' charges, and gives any maximum of the density on a bond between two like atoms of a non-metal or metalloid to those atoms.", "The remaining notes are on the crystal's structure and ground state.", "In our tests on oxides, the gap in r²SCAN with a U missed measured ones by 0.5 eV on average, and was about as often too wide as too narrow.", "r²SCAN+U can choose the wrong magnetic order, or give one to a crystal that really has none."], "values": {"mean_charges_e": {"Mn": 2.07, "O": -1.03}, "mean_basin_volumes_Å3": {"Mn": 6.5, "O": 10.6}}, "structure": {"cell": {"a": 4.387, "c": 2.879}, "sites": [["Mn", "2a", 0, 0, 0], ["O", "4f", 0.3052, 0.3052, 0]], "relaxed_in": "r²SCAN+U (U = 1.7 eV on Mn)", "starting_structure": "a measured one from the Crystallography Open Database"}, "ground_state": {"method": "r²SCAN+U", "program": "our DFT code", "energy_above_hull_meV_per_atom": 0, "magnetic_order": "antiferromagnetic"}, "run_times": {"this_property": ["Our DFT code, r²SCAN+U single point with Bader charges (6 atoms, 1,024 k-points, spin-polarised): 21 s on 4 vCPUs (AMD EPYC)."]}}